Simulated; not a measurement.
{"formula": "K6U5V2O23", "space_group": "P2_1/c", "property": "effective masses", "method": {"name": "r²SCAN without spin–orbit coupling or phonons, as the bare bands' conductivity masses, averaged over each edge's carriers at 300 K", "program": "The DFT code and BoltzTraP2 26.3.1"}, "notes": ["A carrier's mass is the harmonic mean over directions.", "The distance to the next band is the least at one k-point, among the states within 0.1 eV of the edge.", "A density-of-states mass gives the effective density of states at 300 K, and can lie under the conductivity mass where a band isn't parabolic.", "Values are capped at 50 mₑ. A heavier mass is only rough, and the interpolation's noise can make it far too light.", "In reality an actinide's 5f bands are much changed by spin–orbit coupling and by correlation, which are left out, so the figures for any edge that is made of them are only a rough guide.", "Coordinates of k are in the reciprocal axes of the conventional cell.", "The remaining notes are on the crystal's structure and ground state.", "Where empty 5f levels set the gap, that in r²SCAN can be far narrower than a hybrid functional's, and we haven't tested it against measurement.", "With spin–orbit coupling a gap in r²SCAN is usually too narrow, so it needn't be nearer the real one than the gap without."], "caution": "Some of these results are doubtful; see the notes after them.", "values": {"electron_mass_mₑ": 49, "electron_masses_by_direction_mₑ": {"along c": 20, "along b": "over 50", "normal to the bc plane": "over 50"}, "electron_density_of_states_mass_mₑ": 27, "effective_density_of_conduction_states_at_300_K_per_cm3": 3.5e+21, "conduction_bottom_at": "zone-boundary point k = (0.5, 0, 0)", "distance_to_the_next_conduction_band_eV": 0.0, "hole_mass_mₑ": 5.4, "hole_masses_by_direction_mₑ": {"at 2° from the normal to the bc plane": 3.0, "at 2° from c": 4.5, "along b": "over 50"}, "hole_density_of_states_mass_mₑ": 5.0, "effective_density_of_valence_states_at_300_K_per_cm3": 2.8e+20, "valence_top_at": "Γ", "distance_to_the_next_valence_band_eV": 0.0}, "structure": {"cell": {"a": 6.925, "b": 24.892, "c": 7.17, "beta": 99.08}, "sites": [["K", "4e", 0.2844, 0.2035, 0.7264], ["K", "4e", 0.3678, 0.1134, 0.2304], ["K", "4e", 0.454, 0.0386, 0.7342], ["U", "2a", 0, 0, 0], ["U", "4e", 0.0923, 0.5816, 0.0147], ["U", "4e", 0.1555, 0.6425, 0.5293], ["V", "4e", 0.2865, 0.7032, 0.0468], ["O", "2c", 0, 0, 0.5], ["O", "4e", 0.0618, 0.5712, 0.3266], ["O", "4e", 0.0978, 0.5679, 0.7], ["O", "4e", 0.103, 0.1608, 0.9982], ["O", "4e", 0.1617, 0.1071, 0.5348], ["O", "4e", 0.191, 0.7342, 0.5386], ["O", "4e", 0.1898, 0.664, 0.8522], ["O", "4e", 0.21, 0.6623, 0.218], ["O", "4e", 0.2595, 0.0215, 0.0258], ["O", "4e", 0.351, 0.5592, 0.0611], ["O", "4e", 0.4196, 0.6285, 0.5698], ["O", "4e", 0.4712, 0.2069, 0.4245]], "relaxed_in": "r²SCAN", "starting_structure": "a measured one from the Crystallography Open Database"}, "ground_state": {"method": "r²SCAN", "program": "dft", "energy_above_hull_meV_per_atom": 0, "magnetic_order": "none"}, "notes_on_the_results": {"notes": ["The conduction band comes within 0.02 eV of its bottom at Γ too.", "Electrons, whose edge lies at the zone-boundary point k = (0.5, 0, 0): 20.5 mₑ along c, 87 along b and over 1900 normal to the bc plane, with a harmonic mean of 49.3. Their band comes within 0.02 eV of that edge at Γ, where the gap counts as direct. Their density-of-states mass, with all bands and valleys, is 26.9 mₑ. Two bands meet at the edge, to within 5 meV.", "Holes, whose edge lies at Γ: 3.04 mₑ at 2° from the normal to the bc plane, 4.49 at 2° from c and 680 along b, with a harmonic mean of 5.42. Their density-of-states mass, with all bands and valleys, is 5.03 mₑ. Two bands meet at the edge, to within 5 meV.", "HSE06 puts the conduction bottom at zone-boundary point k = (0, 0.5, 0), so the electrons' masses may differ from these.", "HSE06 puts the valence top at zone-boundary point k = (0, 0.5, 0), so the holes' masses may differ from these.", "The remaining notes are on the crystal's structure and ground state.", "The ground state's band edges weren't searched for again with spin–orbit coupling, so its gap with that may be too wide."], "on_the_method": {"known_error": "We have no test on bands as narrow as its electrons' and holes', whose masses depend strongly on the functional, and whose real carriers often hop as small polarons."}}, "run_times": {"this_property": ["r²SCAN single point with band energies, 8 runs (72 atoms, 12 k-points): from 23 s (bands at 1 k-point) to 5.2 min (bands at 160 k-points) on 16 vCPUs (Intel Xeon), summing to 25 min.", "BoltzTraP2, band interpolation and Boltzmann transport (72 atoms, 30 bands, 171 irreducible k-points): 4 s on 4 vCPUs (AMD EPYC).", "Together these used 6.7 vCPU-hours."]}}